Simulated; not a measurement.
{"formula": "Mn(SO2)2(AsF6)2", "space_group": "Fdd2", "property": "infrared spectrum", "method": {"name": "r²SCAN+U (U = 1.7 eV on Mn), from the harmonic vibrations at Γ and the Born charges, with those charges from Berry phases, and with the electronic permittivity in HSE06", "program": "dft", "known_error": "In our tests of r²SCAN on 200 measured infrared and Raman lines of 41 crystals, half of the frequencies were within 1.6% and nine in ten within 7%, soft ones worst, but no intensity was compared with a measurement; none of those tests was on a magnet."}, "notes": ["In our tests HSE06's electronic permittivity was 5% below the measured one in MnO, and 7 to 25% below PBEsol+U's in four oxides.", "By symmetry, the optical modes are 31A2, seen in Raman spectra alone; and 30A1 + 31B1 + 31B2, seen in both Raman and infrared spectra.", "Only a few kinds of bond are examined in naming a mode's motion, so it may also stretch others.", "The lines are at their harmonic, transverse frequencies. Stability away from Γ wasn't calculated. Intensities are areas, averaged over directions and for a mole of the formula as it's written. A relative one has the largest as 100, and is null where symmetry forbids the line. Brackets give the direction of the field that is absorbed. Only the main shares of the kinetic energy are given.", "The remaining notes are on the crystal's structure and ground state.", "In our tests on five chlorides and bromides, the gap in r²SCAN with a U was up to 1.5 eV too narrow. We have tested no fluoride, whose gap may be several eV too narrow.", "r²SCAN+U can choose the wrong magnetic order, or give one to a crystal that really has none."], "caution": "Some of these results are doubtful; see the notes after them.", "values": {"infrared_active_lines": 92, "strongest_line_cm-1": 1326, "its_intensity_km_per_mol": 392, "total_intensity_km_per_mol": 4818, "highest_polar_longitudinal_frequency_cm-1": 1338, "lines": [{"frequency_cm-1": 24, "symmetry": "B1 (∥ a)", "relative_intensity": 0, "raman_active": true, "kinetic_energy": "F 86%", "motion": "turns AsF₆ groups"}, {"frequency_cm-1": 30, "symmetry": "A2", "relative_intensity": null, "raman_active": true, "kinetic_energy": "F 78%", "motion": "turns AsF₆ groups"}, {"frequency_cm-1": 31, "symmetry": "B2 (∥ b)", "relative_intensity": 0, "raman_active": true, "kinetic_energy": "F 77%", "motion": "turns AsF₆ groups"}, {"frequency_cm-1": 33, "symmetry": "A1 (∥ c)", "relative_intensity": 0, "raman_active": true, "kinetic_energy": "F 65%, As 27%", "motion": "shifts AsF₆ groups"}, {"frequency_cm-1": 37, "symmetry": "B2 (∥ b)", "relative_intensity": 0, "raman_active": true, "kinetic_energy": "F 80%", "motion": "turns AsF₆ groups"}, {"frequency_cm-1": 42, "symmetry": "A2", "relative_intensity": null, "raman_active": true, "kinetic_energy": "F 59%, O 20%"}, {"frequency_cm-1": 44, "symmetry": "B1 (∥ a)", "relative_intensity": 0, "raman_active": true, "kinetic_energy": "S 29%, F 27%, O 23%"}, {"frequency_cm-1": 46, "symmetry": "A1 (∥ c)", "relative_intensity": 0, "raman_active": true, "kinetic_energy": "F 58%, S 21%"}, {"frequency_cm-1": 49, "symmetry": "A2", "relative_intensity": null, "raman_active": true, "kinetic_energy": "F 59%, As 20%"}, {"frequency_cm-1": 52, "symmetry": "A1 (∥ c)", "relative_intensity": 0, "raman_active": true, "kinetic_energy": "F 85%", "motion": "turns AsF₆ groups"}, {"frequency_cm-1": 52, "symmetry": "B2 (∥ b)", "relative_intensity": 0, "raman_active": true, "kinetic_energy": "F 82%", "motion": "turns AsF₆ groups"}, {"frequency_cm-1": 53, "symmetry": "B1 (∥ a)", "relative_intensity": 2, "raman_active": true, "kinetic_energy": "F 75%", "motion": "turns AsF₆ groups"}, {"frequency_cm-1": 58, "symmetry": "A1 (∥ c)", "relative_intensity": 0, "raman_active": true, "kinetic_energy": "F 45%, S 24%, O 23%"}, {"frequency_cm-1": 58, "symmetry": "B1 (∥ a)", "relative_intensity": 0, "raman_active": true, "kinetic_energy": "F 64%"}, {"frequency_cm-1": 61, "symmetry": "B2 (∥ b)", "relative_intensity": 0, "raman_active": true, "kinetic_energy": "S 41%, O 35%, F 17%", "motion": "shifts SO₂ groups"}, {"frequency_cm-1": 62, "symmetry": "A2", "relative_intensity": null, "raman_active": true, "kinetic_energy": "F 49%, As 24%, O 17%", "motion": "shifts AsF₆ groups"}, {"frequency_cm-1": 65, "symmetry": "B2 (∥ b)", "relative_intensity": 0, "raman_active": true, "kinetic_energy": "O 42%, F 38%"}, {"frequency_cm-1": 67, "symmetry": "A1 (∥ c)", "relative_intensity": 0, "raman_active": true, "kinetic_energy": "F 45%, O 26%, S 17%"}, {"frequency_cm-1": 67, "symmetry": "A2", "relative_intensity": null, "raman_active": true, "kinetic_energy": "O 38%, F 29%, S 26%"}, {"frequency_cm-1": 68, "symmetry": "B1 (∥ a)", "relative_intensity": 0, "raman_active": true, "kinetic_energy": "F 62%"}, {"frequency_cm-1": 70, "symmetry": "B2 (∥ b)", "relative_intensity": 2, "raman_active": true, "kinetic_energy": "F 43%, As 23%"}, {"frequency_cm-1": 73, "symmetry": "A1 (∥ c)", "relative_intensity": 0, "raman_active": true, "kinetic_energy": "F 39%, S 26%, O 25%"}, {"frequency_cm-1": 74, "symmetry": "B1 (∥ a)", "relative_intensity": 0, "raman_active": true, "kinetic_energy": "O 34%, F 32%, S 19%"}, {"frequency_cm-1": 76, "symmetry": "A2", "relative_intensity": null, "raman_active": true, "kinetic_energy": "F 79%", "motion": "turns AsF₆ groups"}, {"frequency_cm-1": 82, "symmetry": "B2 (∥ b)", "relative_intensity": 0, "raman_active": true, "kinetic_energy": "O 35%, F 35%, S 23%"}, {"frequency_cm-1": 87, "symmetry": "A2", "relative_intensity": null, "raman_active": true, "kinetic_energy": "S 38%, O 36%", "motion": "shifts SO₂ groups"}, {"frequency_cm-1": 93, "symmetry": "A2", "relative_intensity": null, "raman_active": true, "kinetic_energy": "F 43%, O 24%, S 15%"}, {"frequency_cm-1": 93, "symmetry": "B1 (∥ a)", "relative_intensity": 5, "raman_active": true, "kinetic_energy": "S 36%, F 27%, O 24%", "motion": "shifts SO₂ groups"}, {"frequency_cm-1": 94, "symmetry": "A2", "relative_intensity": null, "raman_active": true, "kinetic_energy": "O 55%, S 26%"}, {"frequency_cm-1": 94, "symmetry": "B1 (∥ a)", "relative_intensity": 0, "raman_active": true, "kinetic_energy": "O 46%, F 23%, S 16%"}, {"frequency_cm-1": 96, "symmetry": "A1 (∥ c)", "relative_intensity": 0, "raman_active": true, "kinetic_energy": "O 68%, S 25%"}, {"frequency_cm-1": 101, "symmetry": "B2 (∥ b)", "relative_intensity": 2, "raman_active": true, "kinetic_energy": "O 50%, F 25%, S 16%"}, {"frequency_cm-1": 102, "symmetry": "A1 (∥ c)", "relative_intensity": 1, "raman_active": true, "kinetic_energy": "F 61%"}, {"frequency_cm-1": 104, "symmetry": "B2 (∥ b)", "relative_intensity": 5, "raman_active": true, "kinetic_energy": "O 46%, S 40%"}, {"frequency_cm-1": 111, "symmetry": "B1 (∥ a)", "relative_intensity": 1, "raman_active": true, "kinetic_energy": "O 78%", "motion": "turns SO₂ groups"}, {"frequency_cm-1": 117, "symmetry": "A2", "relative_intensity": null, "raman_active": true, "kinetic_energy": "O 53%, S 30%"}, {"frequency_cm-1": 120, "symmetry": "A1 (∥ c)", "relative_intensity": 3, "raman_active": true, "kinetic_energy": "O 71%", "motion": "turns SO₂ groups"}, {"frequency_cm-1": 137, "symmetry": "B2 (∥ b)", "relative_intensity": 3, "raman_active": true, "kinetic_energy": "O 40%, Mn 32%"}, {"frequency_cm-1": 138, "symmetry": "A1 (∥ c)", "relative_intensity": 11, "raman_active": true, "kinetic_energy": "F 32%, Mn 29%, O 24%"}, {"frequency_cm-1": 139, "symmetry": "B1 (∥ a)", "relative_intensity": 12, "raman_active": true, "kinetic_energy": "O 43%, Mn 32%"}, {"frequency_cm-1": 155, "symmetry": "A1 (∥ c)", "relative_intensity": 2, "raman_active": true, "kinetic_energy": "O 68%, S 29%", "motion": "turns SO₂ groups"}, {"frequency_cm-1": 159, "symmetry": "A2", "relative_intensity": null, "raman_active": true, "kinetic_energy": "F 44%, O 26%"}, {"frequency_cm-1": 162, "symmetry": "B1 (∥ a)", "relative_intensity": 4, "raman_active": true, "kinetic_energy": "O 62%, S 23%", "motion": "turns SO₂ groups"}, {"frequency_cm-1": 168, "symmetry": "B2 (∥ b)", "relative_intensity": 1, "raman_active": true, "kinetic_energy": "O 69%, S 20%", "motion": "turns SO₂ groups"}, {"frequency_cm-1": 177, "symmetry": "A2", "relative_intensity": null, "raman_active": true, "kinetic_energy": "O 58%, S 26%", "motion": "turns SO₂ groups"}, {"frequency_cm-1": 185, "symmetry": "B1 (∥ a)", "relative_intensity": 12, "raman_active": true, "kinetic_energy": "Mn 57%, F 33%"}, {"frequency_cm-1": 185, "symmetry": "B2 (∥ b)", "relative_intensity": 45, "raman_active": true, "kinetic_energy": "Mn 53%, F 35%"}, {"frequency_cm-1": 226, "symmetry": "B2 (∥ b)", "relative_intensity": 0, "raman_active": true, "kinetic_energy": "F 92%", "motion": "bends AsF₆ groups"}, {"frequency_cm-1": 228, "symmetry": "B1 (∥ a)", "relative_intensity": 0, "raman_active": true, "kinetic_energy": "F 96%", "motion": "bends AsF₆ groups"}, {"frequency_cm-1": 228, "symmetry": "A1 (∥ c)", "relative_intensity": 0, "raman_active": true, "kinetic_energy": "F 99%", "motion": "bends AsF₆ groups"}, {"frequency_cm-1": 229, "symmetry": "A2", "relative_intensity": null, "raman_active": true, "kinetic_energy": "F 97%", "motion": "bends AsF₆ groups"}, {"frequency_cm-1": 232, "symmetry": "B2 (∥ b)", "relative_intensity": 2, "raman_active": true, "kinetic_energy": "F 97%", "motion": "bends AsF₆ groups"}, {"frequency_cm-1": 234, "symmetry": "A2", "relative_intensity": null, "raman_active": true, "kinetic_energy": "F 90%", "motion": "bends AsF₆ groups"}, {"frequency_cm-1": 236, "symmetry": "A1 (∥ c)", "relative_intensity": 0, "raman_active": true, "kinetic_energy": "F 92%", "motion": "bends AsF₆ groups"}, {"frequency_cm-1": 236, "symmetry": "B1 (∥ a)", "relative_intensity": 0, "raman_active": true, "kinetic_energy": "F 92%", "motion": "bends AsF₆ groups"}, {"frequency_cm-1": 246, "symmetry": "A2", "relative_intensity": null, "raman_active": true, "kinetic_energy": "F 97%", "motion": "bends AsF₆ groups"}, {"frequency_cm-1": 250, "symmetry": "A1 (∥ c)", "relative_intensity": 0, "raman_active": true, "kinetic_energy": "F 97%", "motion": "bends AsF₆ groups"}, {"frequency_cm-1": 251, "symmetry": "B1 (∥ a)", "relative_intensity": 1, "raman_active": true, "kinetic_energy": "F 74%, Mn 15%", "motion": "bends AsF₆ groups"}, {"frequency_cm-1": 251, "symmetry": "B2 (∥ b)", "relative_intensity": 7, "raman_active": true, "kinetic_energy": "F 81%", "motion": "bends AsF₆ groups"}, {"frequency_cm-1": 253, "symmetry": "A2", "relative_intensity": null, "raman_active": true, "kinetic_energy": "Mn 36%, O 31%, S 19%", "motion": "stretches Mn–O"}, {"frequency_cm-1": 262, "symmetry": "A1 (∥ c)", "relative_intensity": 24, "raman_active": true, "kinetic_energy": "Mn 37%, O 31%, S 20%", "motion": "stretches Mn–O"}, {"frequency_cm-1": 262, "symmetry": "B2 (∥ b)", "relative_intensity": 14, "raman_active": true, "kinetic_energy": "Mn 40%, O 24%, F 22%"}, {"frequency_cm-1": 269, "symmetry": "B1 (∥ a)", "relative_intensity": 27, "raman_active": true, "kinetic_energy": "Mn 38%, F 34%, O 16%"}, {"frequency_cm-1": 336, "symmetry": "B1 (∥ a)", "relative_intensity": 0, "raman_active": true, "kinetic_energy": "F 98%", "motion": "bends AsF₆ groups"}, {"frequency_cm-1": 341, "symmetry": "A2", "relative_intensity": null, "raman_active": true, "kinetic_energy": "F 99%", "motion": "bends AsF₆ groups"}, {"frequency_cm-1": 341, "symmetry": "A1 (∥ c)", "relative_intensity": 0, "raman_active": true, "kinetic_energy": "F 99%", "motion": "bends AsF₆ groups"}, {"frequency_cm-1": 344, "symmetry": "B2 (∥ b)", "relative_intensity": 0, "raman_active": true, "kinetic_energy": "F 96%", "motion": "bends AsF₆ groups"}, {"frequency_cm-1": 355, "symmetry": "B1 (∥ a)", "relative_intensity": 7, "raman_active": true, "kinetic_energy": "F 95%", "motion": "bends AsF₆ groups"}, {"frequency_cm-1": 356, "symmetry": "B2 (∥ b)", "relative_intensity": 0, "raman_active": true, "kinetic_energy": "F 99%", "motion": "bends AsF₆ groups"}, {"frequency_cm-1": 356, "symmetry": "A2", "relative_intensity": null, "raman_active": true, "kinetic_energy": "F 99%", "motion": "bends AsF₆ groups"}, {"frequency_cm-1": 357, "symmetry": "A1 (∥ c)", "relative_intensity": 2, "raman_active": true, "kinetic_energy": "F 99%", "motion": "bends AsF₆ groups"}, {"frequency_cm-1": 359, "symmetry": "B1 (∥ a)", "relative_intensity": 1, "raman_active": true, "kinetic_energy": "F 99%", "motion": "bends AsF₆ groups"}, {"frequency_cm-1": 360, "symmetry": "A2", "relative_intensity": null, "raman_active": true, "kinetic_energy": "F 99%", "motion": "bends AsF₆ groups"}, {"frequency_cm-1": 361, "symmetry": "B2 (∥ b)", "relative_intensity": 2, "raman_active": true, "kinetic_energy": "F 98%", "motion": "bends AsF₆ groups"}, {"frequency_cm-1": 361, "symmetry": "A1 (∥ c)", "relative_intensity": 3, "raman_active": true, "kinetic_energy": "F 97%", "motion": "bends AsF₆ groups"}, {"frequency_cm-1": 362, "symmetry": "A1 (∥ c)", "relative_intensity": 21, "raman_active": true, "kinetic_energy": "F 63%, As 36%", "motion": "bends AsF₆ groups"}, {"frequency_cm-1": 368, "symmetry": "B2 (∥ b)", "relative_intensity": 36, "raman_active": true, "kinetic_energy": "F 59%, As 38%", "motion": "bends AsF₆ groups"}, {"frequency_cm-1": 368, "symmetry": "B1 (∥ a)", "relative_intensity": 46, "raman_active": true, "kinetic_energy": "F 69%, As 30%", "motion": "bends AsF₆ groups"}, {"frequency_cm-1": 374, "symmetry": "A2", "relative_intensity": null, "raman_active": true, "kinetic_energy": "F 69%, As 31%", "motion": "bends AsF₆ groups"}, {"frequency_cm-1": 375, "symmetry": "B2 (∥ b)", "relative_intensity": 4, "raman_active": true, "kinetic_energy": "F 72%, As 27%", "motion": "bends AsF₆ groups"}, {"frequency_cm-1": 376, "symmetry": "A1 (∥ c)", "relative_intensity": 13, "raman_active": true, "kinetic_energy": "F 71%, As 28%", "motion": "bends AsF₆ groups"}, {"frequency_cm-1": 379, "symmetry": "B1 (∥ a)", "relative_intensity": 0, "raman_active": true, "kinetic_energy": "F 66%, As 31%", "motion": "bends AsF₆ groups"}, {"frequency_cm-1": 388, "symmetry": "A1 (∥ c)", "relative_intensity": 20, "raman_active": true, "kinetic_energy": "F 61%, As 36%", "motion": "bends AsF₆ groups"}, {"frequency_cm-1": 388, "symmetry": "A2", "relative_intensity": null, "raman_active": true, "kinetic_energy": "F 68%, As 31%", "motion": "bends AsF₆ groups"}, {"frequency_cm-1": 397, "symmetry": "A2", "relative_intensity": null, "raman_active": true, "kinetic_energy": "F 69%, As 29%", "motion": "bends AsF₆ groups"}, {"frequency_cm-1": 400, "symmetry": "B1 (∥ a)", "relative_intensity": 9, "raman_active": true, "kinetic_energy": "F 63%, As 31%", "motion": "bends AsF₆ groups"}, {"frequency_cm-1": 400, "symmetry": "B2 (∥ b)", "relative_intensity": 11, "raman_active": true, "kinetic_energy": "F 63%, As 30%", "motion": "bends AsF₆ groups"}, {"frequency_cm-1": 494, "symmetry": "A1 (∥ c)", "relative_intensity": 17, "raman_active": true, "kinetic_energy": "F 96%", "motion": "stretches As–F antisymmetrically"}, {"frequency_cm-1": 504, "symmetry": "B2 (∥ b)", "relative_intensity": 27, "raman_active": true, "kinetic_energy": "F 88%", "motion": "stretches As–F antisymmetrically"}, {"frequency_cm-1": 506, "symmetry": "B1 (∥ a)", "relative_intensity": 14, "raman_active": true, "kinetic_energy": "F 94%", "motion": "stretches As–F antisymmetrically"}, {"frequency_cm-1": 518, "symmetry": "A2", "relative_intensity": null, "raman_active": true, "kinetic_energy": "O 69%, S 25%", "motion": "bends SO₂ groups"}, {"frequency_cm-1": 522, "symmetry": "B2 (∥ b)", "relative_intensity": 7, "raman_active": true, "kinetic_energy": "O 65%, S 22%", "motion": "bends SO₂ groups"}, {"frequency_cm-1": 522, "symmetry": "A1 (∥ c)", "relative_intensity": 28, "raman_active": true, "kinetic_energy": "O 67%, S 25%", "motion": "bends SO₂ groups"}, {"frequency_cm-1": 523, "symmetry": "B1 (∥ a)", "relative_intensity": 7, "raman_active": true, "kinetic_energy": "O 69%, S 24%", "motion": "bends SO₂ groups"}, {"frequency_cm-1": 546, "symmetry": "A2", "relative_intensity": null, "raman_active": true, "kinetic_energy": "F 95%", "motion": "stretches As–F antisymmetrically"}, {"frequency_cm-1": 546, "symmetry": "B1 (∥ a)", "relative_intensity": 7, "raman_active": true, "kinetic_energy": "F 95%", "motion": "stretches As–F antisymmetrically"}, {"frequency_cm-1": 550, "symmetry": "B2 (∥ b)", "relative_intensity": 12, "raman_active": true, "kinetic_energy": "F 96%", "motion": "stretches As–F antisymmetrically"}, {"frequency_cm-1": 560, "symmetry": "A2", "relative_intensity": null, "raman_active": true, "kinetic_energy": "F 93%", "motion": "stretches As–F antisymmetrically"}, {"frequency_cm-1": 572, "symmetry": "A1 (∥ c)", "relative_intensity": 8, "raman_active": true, "kinetic_energy": "F 95%", "motion": "stretches As–F antisymmetrically"}, {"frequency_cm-1": 646, "symmetry": "A2", "relative_intensity": null, "raman_active": true, "kinetic_energy": "F 89%", "motion": "stretches As–F"}, {"frequency_cm-1": 648, "symmetry": "A1 (∥ c)", "relative_intensity": 33, "raman_active": true, "kinetic_energy": "F 86%", "motion": "stretches As–F"}, {"frequency_cm-1": 650, "symmetry": "B2 (∥ b)", "relative_intensity": 78, "raman_active": true, "kinetic_energy": "F 87%", "motion": "stretches As–F"}, {"frequency_cm-1": 652, "symmetry": "B1 (∥ a)", "relative_intensity": 3, "raman_active": true, "kinetic_energy": "F 90%", "motion": "stretches As–F"}, {"frequency_cm-1": 674, "symmetry": "B2 (∥ b)", "relative_intensity": 72, "raman_active": true, "kinetic_energy": "F 86%", "motion": "stretches As–F"}, {"frequency_cm-1": 675, "symmetry": "A1 (∥ c)", "relative_intensity": 11, "raman_active": true, "kinetic_energy": "F 82%, As 18%", "motion": "stretches As–F antisymmetrically"}, {"frequency_cm-1": 683, "symmetry": "A2", "relative_intensity": null, "raman_active": true, "kinetic_energy": "F 80%, As 20%", "motion": "stretches As–F"}, {"frequency_cm-1": 688, "symmetry": "B1 (∥ a)", "relative_intensity": 11, "raman_active": true, "kinetic_energy": "F 79%, As 20%", "motion": "stretches As–F antisymmetrically"}, {"frequency_cm-1": 707, "symmetry": "B1 (∥ a)", "relative_intensity": 69, "raman_active": true, "kinetic_energy": "F 82%, As 18%", "motion": "stretches As–F"}, {"frequency_cm-1": 709, "symmetry": "A1 (∥ c)", "relative_intensity": 51, "raman_active": true, "kinetic_energy": "F 83%, As 17%", "motion": "stretches As–F"}, {"frequency_cm-1": 716, "symmetry": "A2", "relative_intensity": null, "raman_active": true, "kinetic_energy": "F 80%, As 20%", "motion": "stretches As–F antisymmetrically"}, {"frequency_cm-1": 718, "symmetry": "B2 (∥ b)", "relative_intensity": 0, "raman_active": true, "kinetic_energy": "F 79%, As 21%", "motion": "stretches As–F antisymmetrically"}, {"frequency_cm-1": 731, "symmetry": "B2 (∥ b)", "relative_intensity": 2, "raman_active": true, "kinetic_energy": "F 70%, As 30%", "motion": "stretches As–F antisymmetrically"}, {"frequency_cm-1": 735, "symmetry": "A1 (∥ c)", "relative_intensity": 49, "raman_active": true, "kinetic_energy": "F 69%, As 30%", "motion": "stretches As–F antisymmetrically"}, {"frequency_cm-1": 737, "symmetry": "B1 (∥ a)", "relative_intensity": 48, "raman_active": true, "kinetic_energy": "F 70%, As 30%", "motion": "stretches As–F antisymmetrically"}, {"frequency_cm-1": 739, "symmetry": "A2", "relative_intensity": null, "raman_active": true, "kinetic_energy": "F 69%, As 31%", "motion": "stretches As–F antisymmetrically"}, {"frequency_cm-1": 1141, "symmetry": "B2 (∥ b)", "relative_intensity": 39, "raman_active": true, "kinetic_energy": "O 75%, S 25%", "motion": "stretches S–O"}, {"frequency_cm-1": 1143, "symmetry": "B1 (∥ a)", "relative_intensity": 60, "raman_active": true, "kinetic_energy": "O 75%, S 25%", "motion": "stretches S–O"}, {"frequency_cm-1": 1150, "symmetry": "A1 (∥ c)", "relative_intensity": 27, "raman_active": true, "kinetic_energy": "O 76%, S 24%", "motion": "stretches S–O symmetrically"}, {"frequency_cm-1": 1152, "symmetry": "A2", "relative_intensity": null, "raman_active": true, "kinetic_energy": "O 76%, S 24%", "motion": "stretches S–O symmetrically"}, {"frequency_cm-1": 1322, "symmetry": "A1 (∥ c)", "relative_intensity": 10, "raman_active": true, "kinetic_energy": "O 60%, S 40%", "motion": "stretches S–O antisymmetrically"}, {"frequency_cm-1": 1325, "symmetry": "B1 (∥ a)", "relative_intensity": 72, "raman_active": true, "kinetic_energy": "O 60%, S 40%", "motion": "stretches S–O antisymmetrically"}, {"frequency_cm-1": 1326, "symmetry": "B2 (∥ b)", "relative_intensity": 100, "raman_active": true, "kinetic_energy": "O 60%, S 40%", "motion": "stretches S–O antisymmetrically"}, {"frequency_cm-1": 1346, "symmetry": "A2", "relative_intensity": null, "raman_active": true, "kinetic_energy": "O 60%, S 40%", "motion": "stretches S–O antisymmetrically"}]}, "structure": {"cell": {"a": 15.06, "b": 18.086, "c": 9.063}, "sites": [["Mn", "8a", 0, 0, 0.0061], ["As", "16b", 0.0893, 0.1927, 0.946], ["S", "16b", 0.0943, 0.1536, 0.4628], ["O", "16b", 0.0649, 0.1054, 0.3477], ["O", "16b", 0.0871, 0.4571, 0.6728], ["F", "16b", 0.0033, 0.2031, 0.0699], ["F", "16b", 0.0168, 0.1834, 0.802], ["F", "16b", 0.0708, 0.4278, 0.0846], ["F", "16b", 0.0838, 0.0951, 0.9812], ["F", "16b", 0.0854, 0.4486, 0.3491], ["F", "16b", 0.0964, 0.2873, 0.9234]], "relaxed_in": "r²SCAN+U (U = 1.7 eV on Mn)", "starting_structure": "a measured one from the Crystallography Open Database"}, "ground_state": {"method": "r²SCAN+U", "program": "dft", "energy_above_hull_meV_per_atom": 27, "magnetic_order": "antiferromagnetic"}, "notes_on_the_results": {"notes": ["The Born charges, as means over directions and each element's atoms, are 2.55 for Mn, 3.99 for As, 1.71 for S, −0.83 for O and −0.89 for F. A line's dipole needn't follow from the mean Born charges, since their principal values run from 1.02 to 2.58 for S, from −2.13 to −0.28 for O and from −1.88 to −0.57 for F.", "The lowest vibration at Γ, at 24 cm⁻¹, is too near zero to tell whether the crystal would distort."]}, "run_times": {"this_property": ["r²SCAN+U finite-difference Γ-point phonons with their ground state (42 atoms, 16 k-points, spin-polarised): 2.7 h on 16 vCPUs (AMD EPYC).", "r²SCAN+U single point with Berry-phase polarisation, 64 runs (42 atoms, 3×3×3 k-mesh, spin-polarised): 3.1 to 7.1 min each on 16 vCPUs (AMD EPYC), summing to 4.9 h.", "HSE06 single point (42 atoms, 4 k-points, spin-polarised): 77 s on 16 vCPUs (AMD EPYC).", "HSE06 DFPT permittivity and Born charges with their ground state (42 atoms, 4 k-points, spin-polarised): 22 min on 32 vCPUs (AMD EPYC).", "Together these used 134 vCPU-hours."]}}